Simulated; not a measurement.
{"formula": "FeAgZn6", "space_group": "P4/mmm", "property": "electric field gradients and quadrupole couplings", "method": {"name": "r²SCAN", "program": "dft", "known_error": "In our tests on 74 crystals, none a known magnet or with a U, 83 quadrupole couplings lay typically 10% from the measured ones, but small ones can be far off, and in four salts with nearly degenerate d orbitals Fe's Mössbauer splittings were mostly 1.6 to 3 times too large."}, "notes": ["The gradients are those of the magnetic state, whose order, uneven filling of the orbitals or slight distortion can give a site a gradient or an asymmetry that the structure's symmetry forbids. An NQR line leaves out the hyperfine field of that order, which would split it.", "The remaining notes are on the crystal's structure and ground state.", "r²SCAN puts the magnetic metals Cr, Fe and Co too low in energy beside many of their compounds, so one that has been made can seem unstable, most of all where that element is among its competing phases.", "r²SCAN can give a metal moments that are too large, or that the real one lacks, and can choose the wrong order."], "caution": "Some of these results are doubtful; see the notes after them.", "structure": {"cell": {"a": 3.826, "c": 7.634}, "sites": [["Fe", "1a", 0, 0, 0], ["Ag", "1b", 0, 0, 0.5], ["Zn", "1c", 0.5, 0.5, 0], ["Zn", "1d", 0.5, 0.5, 0.5], ["Zn", "4i", 0, 0.5, 0.238]], "relaxed_in": "r²SCAN", "starting_structure": "a calculated one from the Alexandria database"}, "values": {"sites": null}, "ground_state": {"method": "r²SCAN", "program": "dft", "energy_above_hull_meV_per_atom": 36, "magnetic_order": "antiferromagnetic"}, "notes_on_the_results": {"notes": ["The gradients are for atoms at rest. Vzz is the tensor's principal value of largest size, in 10²¹ V/m², and η its asymmetry. C_Q is the size of eQVzz/h, for ⁶⁷Zn, which has spin 5/2 and Q = +122 mb (Stone, IAEA, INDC(NDS)-0833, 2021). A site's number counts its element's sites in the structure's order. None is given as a value, since a gradient at Zn didn't settle.", "At Zn1, Vzz = +3.14 along c and η = 0, so ⁶⁷Zn has C_Q = 9.27 MHz and its highest NQR line at 2.78 MHz.", "The gradient at Zn2 didn't settle, since its Vzz of about +0.10 changes by 0.06 on a coarser mesh of k-points.", "At Zn3, Vzz = +1.49 at right angles to c and η = 0.48, so ⁶⁷Zn has C_Q = 4.40 MHz and its highest NQR line at 1.27 MHz. A coarser mesh of k-points changes it by 6%.", "Vzz at other sites: Fe −1.07, Ag +0.09. Vzz at Ag is unsure, since it changes much with the k-points.", "At another element's site that isn't called unsure, a coarser mesh of k-points may change the gradient by up to a quarter, or by 0.04 × 10²¹ V/m² where it is small."]}, "run_times": {"this_property": ["r²SCAN single point with electric field gradients, 2 runs (16 atoms, spin-polarised): 30 s (392 k-points) and 40 s (864 k-points) on 16 vCPUs (AMD EPYC)."]}}